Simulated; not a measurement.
{"property": "migration barrier of a dopant or an impurity", "host": "ZrO2", "host_structure": "monoclinic", "guest": "Fe", "defect": "interstitial Fe", "charge": 3, "unpaired_electrons": 3, "choice_of_charge": "A rough first look in r²SCAN tried the charges +3, +2, +1 and 0. This one was taken as the lowest of those over part of the gap. It needn't be the stable one at a given Fermi level.", "definition": "The highest point of the lowest path that was found on which the guest can travel without end in at least one direction, counted from the defect's lowest form (a form is a relaxed local minimum), at a fixed charge and spin. As for diffusion in equilibrium, the path needn't pass through that form, though a guest that starts there has to get out of it first. The guest may take a host atom's site while that atom stays beside it (within 3.3 Å for the lowest form, unless the path has a lower one, and about 4.7 Å on the way, or 0.3 Å more in the larger cell). It leaves out the energy to form the defect, and any trapping at others.", "method": "Plane-wave PAW DFT in our DFT code, on the host's r²SCAN lattice, with the supercell fixed and all atoms free. Forms were relaxed from many starts and joined by climbing-image elastic bands, in r²SCAN at 420 eV, in 96 sites with one mean-value k-point. The search then went on from its low forms and hops in 240 sites with the Γ point. In all it took 326 relaxations and 226 bands in r²SCAN. r²SCAN's barrier is from single points on the deciding structures, at 520 eV with one mean-value k-point. HSE06's adds to each of those the change from r²SCAN to HSE06 in the 96-site cell, where both relaxed the forms and the bands. HSE06 had no search of its own. The number of unpaired electrons was held, and a path on which it changes could be lower. A charged cell has a uniform background, and no correction, which would nearly cancel in a barrier. There is no zero-point, thermal, spin–orbit or added dispersion term.", "known_errors": "Against measured barriers of interstitials, r²SCAN missed 13 in covalent semiconductors, mostly silicon, by 0.11 eV on average (at worst 0.75 too low); 5 of H, Li and He in TiO₂, SnO₂ and In₂O₃ by 0.42 eV on average (at worst 1.15 too low); and 10 loosely measured ones, most in nitrides, by 0.43 eV on average (at worst 1.15 too low). HSE06 did about as well. None was of a halogen or in HfO₂, ZrO₂ or Al₂O₃, and a measured barrier can include trapping or be along a harder direction. The search can miss a lower form or path. A second one, with other random starts and twice the effort, moved 3 of 97 barriers by over 0.1 eV. VASP, on the same structures, came within 0.02 eV of 18 r²SCAN barriers of closed-shell defects in hosts with a gap, on average, and 0.11 at worst.", "doubts": ["Some of these results are doubtful; see the notes after them."], "migration_barrier_eV": {"r2SCAN": 3.16, "HSE06": 2.95}, "r2SCAN_barrier_is_for_travel": "along [1 0 1]", "directions": {"about": "These are r²SCAN's as relaxed, and those by extent count from form A. Directions and planes are in the conventional cell, and stand for their equivalents, which together may span more dimensions than one path does. All but the lowest had a lighter search, and so are upper bounds.", "r2SCAN_barriers_by_extent_of_travel_eV": {"along [1 0 1]": 3.17, "in all three dimensions": 3.5}}, "path": {"about": "Structures and energies here are r²SCAN's as relaxed, before the final single points, and energies count from form A. A letter stands for all of a form's copies by symmetry, and a hop may be taken either way. Up to five of the lowest forms are listed, with those on the path. Other atoms than those named may lie well off their sites.", "forms": {"A": {"r2SCAN_energy_eV": 0.0, "is": "Fe between the sites. Nearest to the guest are 4 O at 1.81 to 1.84 Å."}, "B": {"r2SCAN_energy_eV": 1.39, "is": "Fe between the sites. Nearest to the guest are 5 O at 1.78 to 2.15 Å."}, "C": {"r2SCAN_energy_eV": 1.63, "is": "Fe between the sites, with a displaced Zr atom 2.7 Å from it. Nearest to the guest are 4 O at 1.74 to 1.95 Å."}, "D": {"r2SCAN_energy_eV": 1.74, "is": "Fe between the sites. Nearest to the guest are 5 O at 1.84 to 1.95 Å."}, "E": {"r2SCAN_energy_eV": 2.38, "is": "Fe between the sites, with a displaced Zr atom 2.6 Å from it. Nearest to the guest are 4 O at 1.75 to 1.96 Å."}, "F": {"r2SCAN_energy_eV": 2.76, "is": "Fe between the sites, with a displaced Zr atom 2.6 Å from it. Nearest to the guest are 4 O at 1.79 to 1.97 Å and 1 O at 2.22 Å."}, "G": {"r2SCAN_energy_eV": 3.01, "is": "Fe between the sites. Nearest to the guest are 5 O at 1.84 to 2.04 Å."}}, "hops": [{"hop": 1, "between": ["A", "B"], "largest_moves": "Fe by 1.3 Å", "r2SCAN_energies_along_it_eV": [0.0, 0.4, 1.27, 1.4, 1.39]}, {"hop": 2, "between": ["B", "G"], "largest_moves": "Zr by 1.4 Å", "r2SCAN_energies_along_it_eV": [1.39, 1.66, 2.55, 3.17, 3.07, 3.01], "is_the_highest": true, "its_moments_or_occupations_change_on_the_way": true}, {"hop": 3, "between": ["G", "F"], "largest_moves": "Fe by 1.1 Å", "r2SCAN_energies_along_it_eV": [3.01, 3.08, 2.98, 2.82, 2.76]}, {"hop": 4, "between": ["C", "F"], "largest_moves": "Fe by 1.7 Å", "r2SCAN_energies_along_it_eV": [1.63, 2.14, 3.08, 2.84, 2.76]}, {"hop": 5, "between": ["B", "C"], "largest_moves": "Fe by 1.8 Å and Zr by 1.5 Å", "r2SCAN_energies_along_it_eV": [1.39, 1.87, 2.4, 2.49, 2.68, 2.03, 1.63]}], "a_sequence_of_hops_that_repeats": [1, 2, 3, 4, 5, 1], "at_the_highest_saddle": "Nearest to the guest are 5 O at 1.83 to 2.03 Å."}, "other_spins_with_energies_over_this_lowest_form": [{"unpaired_electrons": 5, "lowest_form_eV": {"r2SCAN": 0.69, "HSE06": 0.45}, "top_of_its_path_eV": {"r2SCAN": 2.87, "HSE06": 2.59}}, {"unpaired_electrons": 1, "lowest_form_eV": {"r2SCAN_in_the_smaller_cell": 0.82}, "top_of_its_path_eV": {"r2SCAN_in_the_smaller_cell": 3.66}}], "r2SCAN_as_relaxed_by_sites_in_the_supercell_eV": {"96": 3.22, "240": 3.17, "96, for the larger cell's form and saddle": 3.22}, "structures": {"about": "The cells are the host's r²SCAN ones. The atoms are those within 4.5 Å of the guest, in Å from it, as r²SCAN relaxed them. The saddle needn't lie beside the lowest form.", "space_group": "P2_1/c (14)", "conventional_cell_ang": [[5.154, 0.0, 0.0], [0.0, 5.226, 0.0], [-0.872, 0.0, 5.259]], "supercell_ang": [[-3.41, 10.451, -10.518], [3.41, 10.451, 10.518], [14.59, 0.0, 5.259]], "lowest_form": ["Fe 0.00 0.00 0.00", "O -0.05 0.78 -1.63", "O 0.05 -0.78 1.63", "O -0.46 1.60 0.79", "O 0.46 -1.60 -0.79", "Zr 1.97 -0.23 -1.68", "Zr -1.97 0.24 1.68", "O -2.33 -1.24 0.14", "O 2.33 1.24 -0.14", "Zr -1.33 2.51 -1.10", "Zr 1.33 -2.51 1.11", "O 2.85 -1.29 0.06", "O -2.85 1.29 -0.06", "Zr -1.30 -2.87 -1.11", "Zr 1.30 2.87 1.11", "O -1.89 -1.34 -2.49", "O 1.89 1.35 2.49", "O -0.47 -3.45 0.82", "O 0.47 3.45 -0.81", "O 0.97 -0.88 -3.42", "O -0.97 0.88 3.42", "O -2.31 1.35 -2.71", "O 2.31 -1.35 2.71", "Zr -3.50 -0.21 -1.52", "Zr 3.50 0.21 1.52", "Zr -0.81 0.17 -3.74", "Zr 0.81 -0.17 3.75", "O 2.81 1.32 -2.78", "O -2.81 -1.32 2.78", "O 3.37 -1.40 -2.58", "O -3.37 1.40 2.59"], "highest_saddle": ["Fe 0.00 0.00 0.00", "O -1.20 -1.11 0.83", "O 1.05 1.03 -1.14", "O 0.48 1.05 1.53", "O -1.52 1.21 -0.23", "O 1.33 -1.35 -0.73", "Zr 0.05 2.70 0.17", "O 0.94 -1.75 1.87", "O -0.79 -1.96 -1.76", "Zr 0.36 -0.51 -2.70", "Zr -0.02 -2.82 0.20", "Zr -0.43 -0.51 2.89", "Zr 3.00 -0.28 -0.18", "Zr -3.05 -0.06 0.61", "O -1.30 0.67 -2.88", "O -2.19 0.59 2.47", "O -0.79 3.26 -1.71", "O 3.40 1.63 -0.15", "O 3.02 0.61 2.35", "Zr -2.49 2.14 -2.09", "O -3.60 -1.53 -0.83", "Zr 2.68 2.26 -2.12", "O -1.77 -3.73 -0.10", "O 1.59 3.72 -0.86", "O 1.17 3.59 1.78", "Zr 1.88 2.03 3.13", "O 1.53 1.08 -3.73", "O -4.00 1.03 -1.04", "O 1.97 -1.66 -3.45", "O -1.23 4.03 0.90", "O 0.26 1.00 4.19", "O 3.98 -1.38 1.05", "O -1.66 -2.00 3.51", "O 1.10 -4.17 -1.08", "Zr -2.51 -3.09 -2.06"]}, "notes_on_the_results": {"doubts": ["If the spin changes on the way, to 5 unpaired electrons, the barrier in r²SCAN could be as low as 2.87 eV. The crossing between the spins wasn't calculated.", "If the spin changes on the way, to 5 unpaired electrons, the barrier in HSE06 could be as low as 2.59 eV. The crossing between the spins wasn't calculated."]}, "warnings_in_any_run_including_those_set_aside": {"cutoff_below_recommended": "The cutoff of 420 eV is below the recommended 500 eV.", "changed_orbitals": "An atom's p, d or f electrons moved to other orbitals or atoms between two SCF runs.", "changed_spin": "The magnetic moment of an atom or the cell changed by 0.5 Bohr magnetons between two SCF runs.", "neb_electronic_states": "The barrier may be based on energies from two different electronic states.", "barrier_in_doubt": "The barrier may be inaccurate.", "neb_end_point": "The last end point is at least 0.019 eV higher than another geometry on the same side of the energy maximum, so the barrier from this end point is underestimated.", "lost_moment": "An atom or the cell lost its initial magnetic moment.", "band_order_not_read": "Two electronic states cross at the path's highest point."}, "run_times": ["a first look at one charge, with several r²SCAN relaxations side by side, in our DFT code (97 atoms): 988 s on 16 vCPUs (AMD EPYC).", "a stretch of the search, which is many r²SCAN relaxations and elastic bands, in our DFT code, 21 runs (97 to 241 atoms): 810 to 7,740 s each on 16 vCPUs (AMD EPYC, Intel Xeon).", "r²SCAN single point, in our DFT code, 10 runs (97 atoms): 21 to 81 s each on 16 vCPUs (AMD EPYC, Intel Xeon).", "r²SCAN single point, at the higher cutoff and on the finer mesh, in our DFT code, 11 runs (241 atoms): 137 to 208 s each on 16 vCPUs (AMD EPYC).", "relaxations in r²SCAN and then in HSE06, in our DFT code, 2 runs (97 atoms): 204 to 245 s each on 16 vCPUs (AMD EPYC).", "elastic bands in r²SCAN and then in HSE06, with their ends' relaxations, in our DFT code, 9 runs (97 atoms): 937 to 2,052 s each on 16 vCPUs (AMD EPYC).", "HSE06 single point, in our DFT code, 2 runs (97 atoms): 151 to 215 s each on 16 vCPUs (AMD EPYC)."]}